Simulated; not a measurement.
{"formula": "Ca3Ce2PuP6", "space_group": "C2/m", "property": "refractive index and optical absorption", "method": {"name": "r²SCAN by independent particles, moved to HSE06's gap, without excitons, local fields, phonons or spin–orbit coupling", "program": "dft", "known_error": "We have no test on magnets, and in our tests on 54 other crystals with direct gaps over 1.2 eV, it missed the refractive index measured below the gap by 3% on average."}, "notes": ["In a magnet one shift for all transitions is crude, and those within an ion's own shell, which colour many such crystals, are missing. With Pu, spin–orbit coupling could lower the edge by anything from almost nothing to about 1.2 eV, and no value from this spectrum is corrected for that. If p, d or f levels of Pu form a band edge, spin–orbit coupling mixes them, which can brighten a weak or forbidden transition, though not one that parity forbids, and can shrink the spread between polarisations. r²SCAN misplaces the f levels of Ce and Pu, so the transitions from or to them are unreliable.", "Spin–orbit coupling, which is left out, splits a partly filled f shell, and may change the gap and this spectrum markedly.", "The onsets share the error of HSE06's gap. We have no test on such magnets, and in our tests on four magnetic dioxides of actinides HSE06 missed the measured gap by 0.3 eV on average.", "The remaining notes are on the crystal's structure and ground state.", "r²SCAN leaves the 4f electron of trivalent Ce at the Fermi level, which can make an insulator a metal. A partly filled 4f shell has several states in r²SCAN, and a calculation can end in one that is up to 0.1 eV per atom above the lowest.", "A partly filled 5f shell has several states in r²SCAN, and a calculation can end in one that is up to 0.1 eV per atom above the lowest, with another gap and another ranking of the magnetic orders.", "Spin–orbit coupling, which is left out, splits the 5f bands of plutonium, and may change the band gap markedly.", "r²SCAN can choose the wrong magnetic order, or give one to a crystal that really has none."], "caution": "The crystal's structure or ground state is in some doubt; see the notes after the results.", "values": {"refractive_index_at_long_wavelengths": 3.76, "electronic_permittivity": 14.1, "refractive_index_at_589_nm": 3.25, "refractive_index_at_589_nm_by_polarisation": {"at 45° from b": 3.22, "nearly perpendicular to the ab plane": 3.02, "another way at 45° from b": 3.53}, "birefringence_at_long_wavelengths": 0.536, "birefringence_at_589_nm": 0.518, "abbe_number": null, "onset_of_direct_absorption_at_1_per_μm_eV": 1.01, "onset_above_band_gap_eV": 0.21, "onset_of_direct_absorption_at_10_per_μm_eV": 1.3, "direct_absorption_at_589_nm_per_μm": 48, "efficiency_of_an_ideal_solar_cell_0.5_μm_thick_by_direct_absorption_percent": 23.2}, "structure": {"cell": {"a": 7.139, "b": 12.374, "c": 7.065, "beta": 109.73}, "sites": [["Ca", "2a", 0, 0, 0], ["Ca", "4g", 0, 0.3327, 0], ["Ce", "4h", 0, 0.1669, 0.5], ["Pu", "2d", 0, 0.5, 0.5], ["P", "4i", 0.2477, 0, 0.7303], ["P", "8j", 0.2421, 0.3346, 0.7316]], "relaxed_in": "r²SCAN", "starting_structure": "a calculated one from the Alexandria database"}, "ground_state": {"method": "r²SCAN", "program": "dft", "energy_above_hull_meV_per_atom": 8, "magnetic_order": "antiferromagnetic"}, "notes_on_the_results": {"notes": ["Every transition is moved up by 0.32 eV, which makes the least direct gap 0.81 eV, as in HSE06. That is also its band gap, to within 0.02 eV.", "The transition across r²SCAN's least direct gap is forbidden or nearly so: its Kane energy 2|p|²/m is under 0.01 eV. The first transition at that point whose mean Kane energy is 1 eV or more lies 2.15 eV higher.", "Some polarisation reaches 1 per μm at 0.96 eV, and at 1.05 eV all of them do, a spread of 0.09 eV. The first polarisation lies at 35° from b and the last at 37° from b, 72° apart.", "Up to 8 eV, the mean ε₂, smoothed by 0.1 eV, has peaks of 18 at 1.8 eV and 9.1 at 6.1 eV.", "Light of 589 nm lies above the direct gap, so the index there is the real part of a complex one, which we haven't tested and which can change fast with the wavelength. The mean index doesn't rise from 656 nm to 486, where it is 3.76 and 2.69, so it has no Abbe number.", "Sunlight (AM1.5G) offers 54.5 mA/cm² above the band gap of 0.80 eV, of which a film 500 nm thick on a mirror, with no reflection at its front, absorbs 49.1. With only the radiative loss of a perfect absorber with that gap, a film's efficiency would be 23.2%.", "The remaining notes are on the crystal's structure and ground state.", "The ground state's moments on plutonium are the spins alone, without the orbital moments that spin–orbit coupling brings. The real moments on plutonium, and their order, may be quite different, or they may vanish.", "In r²SCAN, a gap as narrow as this crystal's is often half the real one, or less.", "Its Ce comes out tetravalent, with no moment, which is doubtful in a compound without N, O, F or Cl: in our tests Ce was trivalent in all 30 such compounds that had a gap and a measured structure, though most of their formulas ask for that. So the real crystal, if it exists, may have moments on Ce, and then a narrower gap or none, whatever the method's usual error."]}, "run_times": {"this_property": ["HSE06 single point with band energies, 2 runs (24 atoms, 18 k-points, bands at 7 k-points, spin-polarised): 36 to 68 min each on 32 vCPUs (Intel Xeon).", "PBEsol+U single point, with its SCF unconverged (24 atoms, 4 k-points, spin-polarised): 12 min on 4 vCPUs (Intel Xeon).", "PBEsol+U single point, 2 runs (24 atoms, 4 k-points, spin-polarised): 88 s to 11 min each on 4 vCPUs (Intel Xeon).", "PBEsol+U search for the lowest filling of the orbitals (24 atoms, 4 k-points, spin-polarised, light settings): 18 min on 4 vCPUs (Intel Xeon).", "r²SCAN single point with independent-particle optics, 2 runs (24 atoms, 80 k-points, spin-polarised): 17 min (1 k-point for the optics, 132 empty bands) and 84 min (210 empty bands, k·p interpolation between the k-points) on 32 vCPUs (Intel Xeon).", "Together these used 112 vCPU-hours."]}}